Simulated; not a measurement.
{"molecule": "Rh(hfac)(CO)2", "what": "The cross section and rate for the ionisation of dicarbonyl(hexafluoroacetylacetonato)rhodium by electrons, with its polarisability, in the gas", "formula": "C7HF6O4Rh", "ligands": {"hfac": "hexafluoroacetylacetonato", "CO": "carbonyl"}, "about": "Each species is calculated as one molecule in vacuum, in its lowest form found. Molecules are chosen to fill series, and some have never been made.", "series": ["The ions of Rh(CO)2X, in the gas", "The ions of Rh(hfac)(CO)ₙ, in the gas"], "method": {"structure": "The lowest form found of the neutral, a singlet, from starts that the learned potential OrbMol-v2 proposed. It was relaxed in ωB97X-D3(BJ), in PySCF.", "cross_section": "The binary-encounter-Bethe (BEB) model of Kim and Rudd (Phys. Rev. A 50, 3954), a formula with no fitted constant, on the binding and kinetic energies of Hartree–Fock orbitals from PySCF 2.15.1. Those are in def2-TZVP. The level with the largest share (100%) of the orbital that ωB97X-D3(BJ)'s ion lacks is moved to ωB97M-V's vertical ionisation energy, as is any that lies above that, and the others keep Hartree–Fock's energies, which are often too deep. The rates depend strongly on those levels, so they're rougher than the peak. It's the total over all the ions that a collision gives, but leaves out excitation followed by autoionisation. Orbitals of like energies are listed together. Atoms beyond Ne have that basis uncontracted, and SBKJC core potentials, after Huo and Kim (Chem. Phys. Lett. 319, 576). Ionisation from those cores is left out.", "on_G₀W₀'s_levels": "The same sum, on ωB97X-D3(BJ)'s orbitals in that basis, with their binding energies from PySCF's G₀W₀ (density-fitted, by analytic continuation), and with no level moved. Each estimates a band of the photoelectron spectrum, without spin–orbit coupling, though beyond about 20 eV a real band often breaks up into satellites. Levels that DFT puts deeper than 40 eV only keep DFT's energies, and are marked so. A level's make-up is Löwdin's, in the free atoms' orbitals.", "dipole_and_polarisability": "ωB97M-V without its VV10 term, in PySCF, with all electrons in x2c-TZVPPall and diffuse functions. The polarisability is the electronic part alone, from the dipole in small static fields."}, "checks_against_measurements": ["On 1 measured peak cross section of a transition metal's compound, BEB on Hartree–Fock's levels is off by 0.30 Å² (2.0%), but that is too few to judge. BEB on G₀W₀'s levels is off by 9.7%.", "The rates, and the cross sections away from the peak, aren't checked.", "On 23 measured first photoelectron bands of transition metals' compounds (mostly closed shells), G₀W₀ is off by a mean of 0.25 eV (2.6%) and at most 0.7 eV, which passes the limit of 5% that was set beforehand. Their deeper levels aren't checked.", "On 16 measured polarisabilities (of hydrides, halides, three metallocenes and OsO4), ωB97M-V is off by a mean of 0.31 Å³ (3.6%), which passes the limit of 6% that was set beforehand, as do its trends. It had no case like this one, so this counts as unchecked."], "vertical_ionisation_energy_eV": {"ωB97M-V": 9.03, "PBE0-D3(BJ)": 9.01, "r²SCAN-D4": 9.01, "B2GP-PLYP-D3(BJ)": 9.33}, "Hartree–Fock_orbitals_[binding_eV,kinetic_eV,electrons]": [[10.3, 46.0, 2], [10.7, 66.5, 2, "moved to the ionisation energy"], [11.8, 72.3, 2], [12.0, 64.7, 2], [12.7, 73.9, 2], [13.3, 66.7, 2], [14.7, 64.1, 2], [16.0, 55.2, 2], [16.6, 55.2, 2], [17.0, 49.8, 2], [17.2, 69.9, 2], [17.8, 56.4, 2], [18.1, 94.5, 4], [18.3, 53.1, 4], [18.4, 64.5, 4], [18.5, 72.4, 4], [18.6, 89.3, 4], [18.7, 77.8, 2], [19.3, 56.4, 2], [19.6, 77.1, 4], [19.8, 83.2, 4], [20.2, 68.2, 2], [21.4, 63.6, 4], [22.9, 72.5, 12], [24.0, 60.3, 2], [25.0, 68.3, 2], [27.3, 68.9, 2], [28.5, 64.0, 2], [30.3, 49.9, 2], [39.1, 71.1, 4], [41.9, 77.9, 4], [44.9, 105.1, 8], [47.5, 91.1, 4], [65.3, 64.8, 6], [102.7, 43.2, 2], [309.5, 436.0, 10], [313.8, 436.5, 4], [561.8, 794.4, 8], [717.2, 1013.4, 12]], "BEB_cross_section_Å²": {"10 eV": 0.0983, "12 eV": 0.48, "15 eV": 1.55, "20 eV": 4.13, "30 eV": 11.3, "50 eV": 19.5, "70 eV": 22.8, "100 eV": 24.3, "200 eV": 21.9, "500 eV": 14.3, "1000 eV": 9.03}, "its_peak": {"eV": 107, "Å²": 24.3}, "BEB_rate_coefficient_for_Maxwellian_electrons_m³_per_s": {"kT = 2 eV": {"value": 2.8e-16, "with_the_methods'_highest_and_lowest_ionisation_energies": [2.6e-16, 2.9e-16]}, "kT = 3 eV": {"value": 2.4e-15, "with_the_methods'_highest_and_lowest_ionisation_energies": [2.2e-15, 2.4e-15]}, "kT = 5 eV": {"value": 1.7e-14, "with_the_methods'_highest_and_lowest_ionisation_energies": [1.7e-14, 1.7e-14]}, "kT = 10 eV": {"value": 1.1e-13, "with_the_methods'_highest_and_lowest_ionisation_energies": [1.1e-13, 1.1e-13]}}, "on_G₀W₀'s_levels": {"G₀W₀_levels_[binding_eV,kinetic_eV,electrons,make-up]": [[9.0, 65.5, 2, "79% Rh 4d"], [9.6, 55.6, 2, "39% C 2p, 36% O 2p"], [10.0, 71.3, 2, "82% Rh 4d"], [10.5, 59.7, 2, "60% Rh 4d, 25% C 2p"], [10.8, 73.4, 2, "61% Rh 4d, 31% O 2p"], [11.5, 69.3, 2, "55% O 2p, 23% C 2p"], [12.7, 67.5, 2, "46% O 2p"], [14.4, 67.1, 2, "52% O 2p, 28% F 2p"], [14.9, 67.8, 2, "39% F 2p, 24% C 2p"], [15.0, 77.2, 2, "54% F 2p, 23% O 2p"], [15.5, 82.2, 2, "73% F 2p"], [15.6, 95.8, 4, "98% F 2p"], [16.1, 66.6, 4, "43% F 2p, 24% O 2p"], [16.1, 86.1, 6, "84% F 2p"], [16.2, 61.7, 2, "53% O 2p, 20% C 2p"], [16.8, 57.9, 8, "42% O 2p, 26% C 2p"], [17.0, 69.5, 2, "60% F 2p, 23% O 2p"], [17.0, 78.7, 6, "77% F 2p"], [17.1, 53.3, 2, "42% O 2p, 29% C 2p"], [17.8, 60.2, 2, "39% O 2p, 31% C 2p"], [18.7, 60.3, 2, "46% O 2p"], [18.7, 64.0, 2, "34% F 2p, 31% C 2p"], [19.7, 69.8, 2, "44% O 2p, 22% C 2s"], [20.1, 61.1, 2, "29% O 2p, 20% C 2s"], [20.6, 75.7, 8, "68% F 2p"], [21.2, 60.7, 2, "40% F 2p, 35% C 2p"], [22.3, 71.9, 2, "47% F 2p, 22% C 2p"], [24.0, 70.5, 2, "35% F 2p, 22% C 2s"], [24.8, 64.4, 2, "30% C 2p, 26% C 2s"], [25.8, 50.9, 2, "48% C 2s, 31% C 2p"], [33.0, 72.1, 4, "57% O 2s"], [35.6, 79.0, 4, "57% O 2s"], [38.4, 105.4, 8, "82% F 2s"], [40.0, 89.3, 4, "68% F 2s, 21% C 2s", "DFT's"], [56.9, 65.5, 2, "100% Rh 4p", "DFT's"], [58.2, 65.0, 4, "98% Rh 4p", "DFT's"], [91.1, 43.9, 2, "96% Rh 4s", "DFT's"], [283.1, 435.4, 10, "99% C 1s", "DFT's"], [287.1, 435.9, 4, "100% C 1s", "DFT's"], [525.3, 793.8, 8, "100% O 1s", "DFT's"], [675.2, 1012.8, 12, "100% F 1s", "DFT's"]], "BEB_cross_section_Å²": {"10 eV": 0.142, "12 eV": 0.94, "15 eV": 2.48, "20 eV": 6.74, "30 eV": 15.6, "50 eV": 24.7, "70 eV": 28.3, "100 eV": 29.5, "200 eV": 26.0, "500 eV": 16.7, "1000 eV": 10.5}, "its_peak": {"eV": 100, "Å²": 29.5}, "BEB_rate_coefficient_for_Maxwellian_electrons_m³_per_s": {"kT = 2 eV": 4.8e-16, "kT = 3 eV": 3.8e-15, "kT = 5 eV": 2.6e-14, "kT = 10 eV": 1.6e-13}, "agreement": "Its first level, at 9.01 eV, is within 1% of ωB97M-V's vertical ionisation energy without its spin–orbit shift. Its peak is 21% above that on Hartree–Fock's levels, and its rate at kT = 3 eV is 63% above theirs."}, "in_ωB97M-V": {"dipole_moment_D": 1.04, "mean_polarisability_Å³": 20.4}, "atoms_in_ωB97X-D3(BJ)_Å": "Rh 0.000 0.000 0.000; F 0.873 -4.826 -2.180; C 0.130 -3.710 -2.247; F -1.160 -4.065 -2.150; F 0.324 -3.157 -3.452; C 0.480 -2.697 -1.133; O -0.147 -1.613 -1.253; C 1.400 -3.069 -0.146; C 1.756 -2.211 0.901; C 2.778 -2.701 1.953; F 3.167 -3.968 1.741; F 3.871 -1.923 1.925; F 2.245 -2.631 3.181; O 1.355 -1.040 1.129; H 1.851 -4.056 -0.193; C 0.153 1.455 1.156; O 0.263 2.329 1.874; C -1.238 0.924 -1.044; O -1.995 1.467 -1.695", "run_times": ["ωB97X-D3(BJ) relaxations of a neutral species, with its vibrations, and its single points in four functionals and with spin–orbit coupling, and its ions at that structure, its Hartree–Fock orbitals and its dipole in small fields, in PySCF (19 atoms): 4,433 s on 16 vCPUs (AMD EPYC).", "ωB97X-D3(BJ) single points of a neutral and its cation, with the neutral's Hartree–Fock orbitals and G0W0 levels, in PySCF (19 atoms): 832 s on 32 vCPUs (AMD EPYC)."]}